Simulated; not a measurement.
{"conductor": "Ru (hcp)", "boundary": "(20-21)[1-210] symmetric tilt boundary", "disorientation_deg": 31, "guest": "Ag", "series": ["The resistance that guests add to the (20-21)[1-210] symmetric tilt boundary of Ru (hcp)", "The resistance that Ag adds to conductors' grain boundaries"], "method": "Landauer transmission at zero bias between two semi-infinite perfect crystals, from plane-wave PAW DFT in our DFT code, in r²SCAN, PBEsol and LAK (the meta-GGA of Lebeda, Aschebrock and Kümmel), all on one structure. The junction's potential comes from a slab of 86 atoms, with about 15 Å or more of each crystal, k-points that span 38 Å or more, a Gaussian smearing of 0.1 eV and no search for lower electronic states. Each crystal's potential comes from a bulk run of its own. The plane waves fade out smoothly around 450 eV in r²SCAN, 360 eV in PBEsol and 570 eV in LAK. The conductance per area, G, is averaged over the electrons' energies at 300 K, with the atoms at rest, and is summed over 1,249 inequivalent k-points in r²SCAN, which the program refined. With G₁ and G₂ the perfect crystals' ballistic conductances, the specific resistance is 1/G − (1/G₁ + 1/G₂)/2, a formula that takes the arriving electrons' directions to be randomised. 1 fΩ m² is 10⁻¹⁵ Ω m². Those sizes and methods are of the cell with 4.18 guests per nm². The clean boundary has the same cutoffs, in its own repeat.", "structure_found_by": "The clean boundary is flat, ordered and at 0 K. 1,447 trials on interatomic potentials, ranked by the learned potential PET-MAD, proposed its forms. r²SCAN relaxed the best in a periodic bicrystal, whose boundaries are about 13 Å apart, and this is the lowest that ended soundly, or the simplest that ties with it. It was then set between two perfect crystals at r²SCAN's lattice, which were held at the offset of that bicrystal's grains, and r²SCAN relaxed the 19 Å between them again, in a slab with about 7 Å or more of each. At 1.39 guests per nm², a learned potential proposed the guest's sites, r²SCAN relaxed 6 of them, and the lowest sound one was taken. Each denser cell starts from that site in a smaller repeat, with no new search, so it needn't be the lowest form at its coverage, and whether it would form wasn't calculated. Every cell was relaxed as a bicrystal with guests at one of its two boundaries, whose grains could part and slide, and then between perfect crystals as the clean one was. The guests are an ordered array, and not a random one. The dilute guest had no moment over 0.1 μB, so no cell has spin.", "tests": "On 15 ordered grain boundaries in 11 conductors, 25 Å of each crystal in the slab changed the resistance by at most 0.5%. Relaxing a region about 10 Å thicker around each of those boundaries changed its resistance by at most 2%. As a second code, SIESTA with TBtrans repeated 200 of our smaller ordered boundaries in PBEsol, on the same structures and by the same formula. Of those, 95 had a guest, and 183 were drawn at random. It gave no result on 2 more. Our DFT code's whole resistance differed from SIESTA's by a median 1.3%, and by at most 20%. In seven null tests, in which the guest was the host's own atom in a shaken supercell, the resistance came within 1.5% of the clean boundary's, and our margin for a real change is twice that. Without the refined run, what the guests add in the main method moved by a median 0.2% of the clean boundary's resistance, and by at most 3%, in 51 cells of 19 cases. A null test at copper's coherent twin was then 3.6% off, so without that run the margin is 7% at a boundary that reflects under a tenth.", "lab_check": "We found no usable measurement of what a known amount of an impurity adds to a boundary's resistance. On elemental metals' clean boundaries this method missed its lab check, as in earlier studies, since real polycrystals resisted up to several times as much.", "the_dilute_site": {"about": "In r²SCAN, PBEsol and RPBE, on r²SCAN's structures, scaled to each method's lattice, at a fixed length and at 0 K. A negative energy favours the boundary over the guest's lowest site in the bulk. In 20 tests, twice the area moved such an energy by about 0.04 eV on average (3 to 6% of the mean size), and by 0.2 eV at most. The lab check above isn't of these energies.", "sort": "in place of Ru", "distance_from_the_boundary's_plane_A": 0.0}, "by_coverage": [{"guests_per_nm2": 1.39, "guests'_spacing_along_their_rows_and_between_those_A": [8.1, 8.9], "doubts": ["Some of these results are doubtful; see the notes after them."], "results": {"r²SCAN": {"specific_resistance_fOhm_m2": 0.532, "conductance_per_fOhm_m2": 0.835, "perfect_crystal's_ballistic_conductance_per_fOhm_m2": 1.5, "percent_of_channels_reflected": 44.4, "program's_estimate_of_the_k_sum's_error_in_the_conductance_percent": 0.8}, "PBEsol": {"specific_resistance_fOhm_m2": 0.537, "conductance_per_fOhm_m2": 0.8293, "perfect_crystal's_ballistic_conductance_per_fOhm_m2": 1.49, "percent_of_channels_reflected": 44.5, "program's_estimate_of_the_k_sum's_error_in_the_conductance_percent": 0.8}, "LAK": {"specific_resistance_fOhm_m2": 0.531, "conductance_per_fOhm_m2": 0.8369, "perfect_crystal's_ballistic_conductance_per_fOhm_m2": 1.51, "percent_of_channels_reflected": 44.5, "program's_estimate_of_the_k_sum's_error_in_the_conductance_percent": 0.9}}, "clean_boundary's_specific_resistance_fOhm_m2": {"r²SCAN": 0.466, "PBEsol": 0.472, "LAK": 0.466}, "added_resistance_fOhm_m2": {"r²SCAN": 0.065, "PBEsol": 0.065, "LAK": 0.065}, "added_as_percent_of_the_clean": {"r²SCAN": 14, "PBEsol": 14, "LAK": 14}, "agreement": "All 3 methods with a value have it raise the resistance, by 14%.", "in_r²SCAN": {"guest's_neighbours_within_1.25_times_its_shortest_bonds_A": {"Ru": [2.72, 2.72, 2.74, 2.74, 2.77, 2.77, 2.82, 2.82, 2.84, 2.84, 2.84, 2.84]}, "widening_over_the_clean_boundary_A": 0.03, "grains'_slide_from_the_start_A": 0.0, "largest_change_in_a_distance_under_3.5_A_from_the_start_A": 0.01, "guest's_Bader_charge_e": -0.09}, "notes_on_the_results": {"doubts": ["In r²SCAN and PBEsol and LAK this cell or the clean one lacks the second, refined self-consistent run, so their difference is less sure.", "In the transmission's longer slab r²SCAN leaves a force of 0.17 eV/Å on a relaxed atom."]}}, {"guests_per_nm2": 4.18, "guests'_spacing_along_their_rows_and_between_those_A": [2.7, 8.8], "doubts": ["Some of these results are doubtful; see the notes after them."], "results": {"r²SCAN": {"specific_resistance_fOhm_m2": 0.706, "conductance_per_fOhm_m2": 0.7291, "perfect_crystal's_ballistic_conductance_per_fOhm_m2": 1.5, "percent_of_channels_reflected": 51.4, "program's_estimate_of_the_k_sum's_error_in_the_conductance_percent": 0.7}, "PBEsol": {"specific_resistance_fOhm_m2": 0.708, "conductance_per_fOhm_m2": 0.7265, "perfect_crystal's_ballistic_conductance_per_fOhm_m2": 1.5, "percent_of_channels_reflected": 51.4, "program's_estimate_of_the_k_sum's_error_in_the_conductance_percent": 0.7}, "LAK": {"specific_resistance_fOhm_m2": 0.71, "conductance_per_fOhm_m2": 0.7271, "perfect_crystal's_ballistic_conductance_per_fOhm_m2": 1.5, "percent_of_channels_reflected": 51.7, "program's_estimate_of_the_k_sum's_error_in_the_conductance_percent": 0.7}}, "clean_boundary's_specific_resistance_fOhm_m2": {"r²SCAN": 0.466, "PBEsol": 0.472, "LAK": 0.466}, "added_resistance_fOhm_m2": {"r²SCAN": 0.239, "PBEsol": 0.236, "LAK": 0.244}, "added_as_percent_of_the_clean": {"r²SCAN": 51, "PBEsol": 50, "LAK": 52}, "agreement": "All 3 methods with a value have it raise the resistance, by 50% to 52%.", "in_r²SCAN": {"guest's_neighbours_within_1.25_times_its_shortest_bonds_A": {"Ag": [2.7, 2.7], "Ru": [2.72, 2.72, 2.75, 2.75, 2.82, 2.83, 2.89, 2.89, 2.89, 2.89]}, "widening_over_the_clean_boundary_A": 0.1, "grains'_slide_from_the_start_A": 0.01, "largest_change_in_a_distance_under_3.5_A_from_the_start_A": 0.06, "guest's_Bader_charge_e": -0.06}, "notes_on_the_results": {"doubts": ["In r²SCAN and PBEsol and LAK this cell or the clean one lacks the second, refined self-consistent run, so their difference is less sure.", "In the transmission's longer slab r²SCAN leaves a force of 0.17 eV/Å on a relaxed atom."]}}], "the_boundary": {"about": "In r²SCAN, for the clean boundary in the periodic bicrystal. A bond joins atoms within 3.24 Å. An atom is disturbed if its neighbours lie, as a root mean square, over a tenth of the shortest bond from their places in either grain.", "lattice_constants_A": [2.704, 2.704, 4.262], "energy_J_m2": 1.03, "excess_volume_A3_per_A2": 0.12, "repeat's_area_A2": 23.9, "the_boundary's_plane_is": "a mirror", "disturbed_atoms_per_nm2": 25.1, "net_bonds_missing_per_nm2": 12.5, "shortest_distances_A": {"bicrystal": {"Ru–Ru": 2.35}, "bulk": {"Ru–Ru": 2.64}}}, "structure_at_4.18_guests_per_nm2": {"guest's_place_among_the_atoms_between_counted_from_0": 16, "repeat_in_the_plane_A": [[2.7041, 0.0, 0.0], [-1.352, 8.8405, 0.0]], "lower_crystal": {"fills_the_heights_below_A": 2.881, "vectors_A": [[-2.7041, 0.0, 0.0], [-1.3521, -8.8405, 0.0], [0.0, -4.1101, 1.1291]], "atoms_A": [["Ru", 1.352, 1.238, 6.739], ["Ru", 2.704, -0.611, 8.056]]}, "atoms_between_A": [["Ru", 0.0, 4.727, 3.364], ["Ru", 1.352, 6.985, 3.538], ["Ru", 0.0, 0.615, 4.479], ["Ru", 1.352, 2.878, 4.664], ["Ru", 1.352, 5.344, 5.602], ["Ru", 0.0, 7.604, 5.805], ["Ru", 1.352, 1.231, 6.731], ["Ru", 0.0, 3.496, 6.93], ["Ru", 0.0, 5.986, 7.893], ["Ru", 1.352, 8.249, 8.043], ["Ru", 0.0, 1.843, 9.024], ["Ru", 1.352, 4.099, 9.156], ["Ru", 1.352, 6.569, 10.093], ["Ru", 1.352, 0.017, 10.339], ["Ru", 1.352, 2.478, 11.234], ["Ru", 0.0, 4.69, 11.406], ["Ag", 0.0, 7.142, 12.582], ["Ru", 0.0, 0.692, 12.583], ["Ru", 0.0, 4.69, 13.759], ["Ru", 1.352, 2.478, 13.932], ["Ru", 1.352, 0.017, 14.827], ["Ru", 1.352, 6.568, 15.074], ["Ru", 1.352, 4.099, 16.01], ["Ru", 0.0, 1.843, 16.142], ["Ru", 1.352, 8.249, 17.123], ["Ru", 0.0, 5.985, 17.272], ["Ru", 0.0, 3.495, 18.236], ["Ru", 1.352, 1.231, 18.436], ["Ru", 0.0, 7.604, 19.361], ["Ru", 1.352, 5.343, 19.563], ["Ru", 1.352, 2.877, 20.501], ["Ru", 0.0, 0.615, 20.686], ["Ru", 1.352, 6.985, 21.628], ["Ru", 0.0, 4.727, 21.802]], "upper_crystal": {"fills_the_heights_above_A": 22.285, "vectors_A": [[2.7041, 0.0, 0.0], [1.3521, 8.8405, 0.0], [0.0, 4.1101, 1.1291]], "atoms_A": [["Ru", 0.0, 7.609, 19.368], ["Ru", -1.352, 9.457, 20.685]]}}, "run_times": ["r²SCAN relaxation between two leads, in our DFT code (58 atoms): 13 s on one H200.", "r²SCAN relaxation of a bicrystal and its third vector, in our DFT code (132 atoms): 17 s on one H100.", "r²SCAN relaxation of a bicrystal and its third vector, in our DFT code (132 atoms): 54 s on 32 vCPUs (AMD EPYC).", "r²SCAN relaxation between two leads, in our DFT code, 2 runs (58 to 174 atoms): 12 to 22 s each on one H100.", "r²SCAN transmission in our DFT code, 2 runs (86 to 258 atoms): 152 to 298 s each on one H100.", "PBEsol transmission in our DFT code, 2 runs (86 to 258 atoms): 108 to 274 s each on one H100.", "LAK transmission in our DFT code, 2 runs (86 to 258 atoms): 133 to 373 s each on one H100.", "r²SCAN transmission in our DFT code (86 atoms): 397 s on 32 vCPUs (AMD EPYC).", "PBEsol transmission in our DFT code (86 atoms): 585 s on 32 vCPUs (Intel Xeon).", "LAK transmission in our DFT code (86 atoms): 2,266 s on 32 vCPUs (AMD EPYC 9755).", "r²SCAN relaxation of a bicrystal and its third vector, in our DFT code, 2 runs (44 atoms): 81 to 89 s each on 16 vCPUs (Intel Xeon)."]}